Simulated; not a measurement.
{"material": "amorphous Al₀.₆Sr₀.₄O₁.₃ on GaN", "family": "amorphous insulators on GaN and silicon carbide", "design": {"channel": "GaN", "host": "Al", "guest": "Sr", "share": 0.4, "nitrogen": 0}, "what": "one cell of amorphous Al₀.₆Sr₀.₄O₁.₃", "formula": "Al30Sr20O65", "method": "Quenched from the melt with the learned potential PET-MAD, which also gave the vibrations, and relaxed with its cell in r²SCAN (our DFT code). The gap with vibrations is from one snapshot, so its difference from the gap at rest is noisy. A gap is at Γ. It passes over one filled level for every 20 anions, and up to as many empty ones that are spread over fewer than ten atoms. Our DFT code is version 0.2.0, and VASP is version 6.6.1, in our patched build r10. PET-MAD gives forces in two ways, as the gradient of its energy and by a quicker direct prediction, which needn't agree with it. This cell was quenched with the gradient, and the glasses in the method's own check against measurements with the direct forces. The optical permittivity is from r²SCAN in VASP.", "check_against_measurements": {"summary": "Barriers for holes were compared with 18 photoemission values from three groups, mostly of simple oxides on GaN. A change of insulator within one group's values was 0.63 eV off, against 1.03 eV for predicting no change, but among the metal oxides alone it was hardly better than predicting no change. Barriers for electrons failed the same check (1.6 eV off, no better than no change), and oxynitrides, the interface's own dipole and the other properties are unchecked.", "properties": {"barrier for holes": {"bar": "missed, with an error in a change of 0.63 eV, where 0.5 was allowed and predicting no change gives 1.03", "least_change_taken_as_resolved": "0.65 eV"}}, "failed": {"barrier for electrons": "an error in a change of 1.63 eV, against a bar of 0.50 and 1.60 for predicting no change"}}, "known_limit": "Against 12 measured cases on GaN and SiC, ten of this method's conduction edges were within about 0.8 eV, as often high as low. MgO's was about 3 eV too low, and that of an oxide of Al and Ti 1.5 eV too high. So a change in the barrier for electrons between insulators was no better than predicting none.", "caveats": ["By our own rule, a cell is partly crystallised if its cations' strongest Bragg peak is over half a perfect crystal's. Glassy ones have 0.15 to 0.4 of it, and some lie between.", "The hybrid's gaps of these glasses can miss those of real films by about 2 eV either way. Silica's is 9.9 eV against a measured 8.9 (Afanas'ev and Stesmans, 2000), and MgO's barriers on GaN are 2.3 eV for holes and 0.1 for electrons, against a measured 1.2 and 2.8 (Supardan and colleagues, 2019)."], "quench_ps": 13.8, "partly_crystallised": false, "density_g_cm3": 3.385, "optical_permittivity_zz": 2.683, "gap_ev": {"r2scan": 3.56, "hse06": 4.566, "dielectric_dependent_pbe0": 6.426, "dielectric_dependent_pbe0_with_vibrations": 6.131}, "cations": {"Al": {"anions_around": 4.033, "median_bond_angstrom": 1.769}, "Sr": {"anions_around": 6.0, "median_bond_angstrom": 2.579}}, "largest_force_left_ev_angstrom": 0.044, "structure_from_learned_potential": {"lattice_angstrom": [[12.122, 0.0, 0.0], [0.0, 12.122, 0.0], [0.0, 0.0, 12.122]], "sites_fractional": [["Sr", 0.5782, 0.4891, 0.684], ["Al", 0.5116, 0.0099, 0.0007], ["Al", 0.2617, 0.0268, 0.9484], ["Al", 0.8352, 0.0959, 0.2793], ["Al", 0.6946, 0.9564, 0.636], ["O", 0.4447, 0.3495, 0.3891], ["O", 0.7176, 0.1403, 0.3568], ["O", 0.0184, 0.4579, 0.5486], ["Al", 0.1366, 0.5012, 0.8652], ["Sr", 0.5786, 0.6585, 0.0288], ["O", 0.3923, 0.6098, 0.0759], ["O", 0.7975, 0.3214, 0.0673], ["Al", 0.4222, 0.4641, 0.4797], ["O", 0.189, 0.2975, 0.3771], ["O", 0.3972, 0.0022, 0.9137], ["O", 0.6187, 0.0928, 0.5948], ["O", 0.8997, 0.9897, 0.3608], ["O", 0.464, 0.8079, 0.3867], ["O", 0.3363, 0.8256, 0.7013], ["Al", 0.8775, 0.9129, 0.0872], ["O", 0.988, 0.4192, 0.1924], ["Al", 0.6337, 0.7775, 0.7421], ["Al", 0.7046, 0.4306, 0.1101], ["Al", 0.3414, 0.0654, 0.1881], ["Sr", 0.6172, 0.9235, 0.2233], ["Sr", 0.4879, 0.2931, 0.9547], ["Sr", 0.8755, 0.6158, 0.9062], ["O", 0.1974, 0.4593, 0.1721], ["O", 0.0224, 0.6761, 0.3437], ["Al", 0.6133, 0.2028, 0.6953], ["O", 0.4642, 0.0165, 0.1368], ["Sr", 0.4204, 0.9969, 0.7074], ["Al", 0.8023, 0.2818, 0.6766], ["O", 0.123, 0.0688, 0.4491], ["O", 0.819, 0.9964, 0.6924], ["O", 0.3927, 0.4201, 0.6192], ["O", 0.7594, 0.4158, 0.2521], ["Sr", 0.6146, 0.7116, 0.466], ["O", 0.5967, 0.8899, 0.0143], ["Sr", 0.1546, 0.7548, 0.7511], ["O", 0.4101, 0.4742, 0.8532], ["Al", 0.7208, 0.8477, 0.9603], ["O", 0.8291, 0.947, 0.9369], ["Al", 0.4046, 0.941, 0.3907], ["Al", 0.0374, 0.7472, 0.465], ["O", 0.4873, 0.218, 0.7564], ["O", 0.5581, 0.5181, 0.4884], ["O", 0.7299, 0.7987, 0.6352], ["O", 0.0843, 0.4127, 0.9692], ["Al", 0.0757, 0.4871, 0.097], ["Al", 0.8713, 0.3355, 0.1946], ["O", 0.6703, 0.3238, 0.6228], ["O", 0.9926, 0.0604, 0.8182], ["O", 0.8745, 0.2471, 0.5527], ["O", 0.7355, 0.2022, 0.7776], ["O", 0.9209, 0.2068, 0.2431], ["Al", 0.8218, 0.8764, 0.4124], ["Sr", 0.1422, 0.2616, 0.1868], ["O", 0.221, 0.6105, 0.9115], ["O", 0.7127, 0.9461, 0.4856], ["O", 0.7535, 0.783, 0.3299], ["O", 0.4458, 0.695, 0.879], ["O", 0.5623, 0.42, 0.0927], ["O", 0.8632, 0.6197, 0.6588], ["O", 0.0773, 0.6726, 0.5818], ["Sr", 0.1552, 0.7595, 0.0491], ["Sr", 0.9505, 0.0613, 0.5577], ["O", 0.5857, 0.1301, 0.9786], ["Al", 0.997, 0.5657, 0.6435], ["Al", 0.6343, 0.0657, 0.4487], ["Al", 0.3633, 0.5911, 0.9383], ["O", 0.9211, 0.3477, 0.7297], ["O", 0.5163, 0.0328, 0.3788], ["O", 0.1436, 0.8451, 0.4529], ["Sr", 0.6587, 0.3448, 0.4091], ["O", 0.2147, 0.1211, 0.838], ["O", 0.2075, 0.4078, 0.7748], ["Al", 0.8957, 0.9529, 0.8048], ["Sr", 0.0581, 0.2599, 0.8419], ["Al", 0.4101, 0.7138, 0.7425], ["Sr", 0.0975, 0.9515, 0.2822], ["O", 0.9406, 0.8193, 0.7648], ["O", 0.0112, 0.8823, 0.118], ["O", 0.3358, 0.2019, 0.2403], ["Sr", 0.7694, 0.1504, 0.9724], ["O", 0.8037, 0.02, 0.1559], ["O", 0.0397, 0.5682, 0.7837], ["O", 0.2353, 0.073, 0.0834], ["O", 0.3351, 0.9513, 0.5177], ["O", 0.7016, 0.7406, 0.8644], ["O", 0.1371, 0.9709, 0.657], ["O", 0.1729, 0.9172, 0.8965], ["Al", 0.3251, 0.4829, 0.7318], ["Al", 0.8698, 0.7631, 0.6477], ["Al", 0.3398, 0.2525, 0.3751], ["Sr", 0.3072, 0.2463, 0.6894], ["O", 0.7924, 0.7936, 0.0753], ["O", 0.9146, 0.8191, 0.5144], ["O", 0.5952, 0.9168, 0.7374], ["O", 0.3137, 0.6176, 0.6896], ["O", 0.3136, 0.1875, 0.5037], ["O", 0.5398, 0.69, 0.6763], ["O", 0.1004, 0.2383, 0.6042], ["Al", 0.1259, 0.0118, 0.7932], ["Al", 0.17, 0.1999, 0.4825], ["O", 0.3227, 0.5445, 0.4131], ["O", 0.75, 0.5566, 0.0557], ["Al", 0.1936, 0.962, 0.5238], ["Sr", 0.3892, 0.4789, 0.2144], ["Al", 0.9874, 0.3294, 0.5974], ["Sr", 0.1232, 0.4977, 0.3716], ["Sr", 0.8717, 0.6481, 0.2079], ["Sr", 0.3127, 0.7268, 0.5034], ["O", 0.3006, 0.9701, 0.2897], ["O", 0.0215, 0.6169, 0.0607]]}, "structure_after_r2scan": {"lattice_angstrom": [[12.175, 0.295, 0.104], [0.295, 12.411, -0.083], [0.104, -0.083, 11.702]], "sites_fractional": [["Sr", 0.5732, 0.4941, 0.693], ["Al", 0.5145, 0.0083, 0.9954], ["Al", 0.2578, 0.0325, 0.9463], ["Al", 0.8306, 0.0887, 0.2762], ["Al", 0.6938, 0.9584, 0.633], ["O", 0.4459, 0.3462, 0.393], ["O", 0.7113, 0.1395, 0.3536], ["O", 0.0196, 0.4612, 0.5498], ["Al", 0.1383, 0.5038, 0.8695], ["Sr", 0.5707, 0.6742, 0.039], ["O", 0.3906, 0.6117, 0.0905], ["O", 0.8003, 0.3192, 0.0574], ["Al", 0.4278, 0.4654, 0.4802], ["O", 0.1945, 0.3011, 0.3846], ["O", 0.3961, 0.0125, 0.9123], ["O", 0.6193, 0.0961, 0.5974], ["O", 0.8991, 0.9886, 0.3617], ["O", 0.4712, 0.8127, 0.3762], ["O", 0.3345, 0.827, 0.7044], ["Al", 0.8807, 0.898, 0.0863], ["O", 0.9902, 0.394, 0.1919], ["Al", 0.6359, 0.7811, 0.7359], ["Al", 0.7028, 0.4263, 0.1087], ["Al", 0.3428, 0.0699, 0.1882], ["Sr", 0.6178, 0.9215, 0.226], ["Sr", 0.4904, 0.2799, 0.9663], ["Sr", 0.871, 0.6112, 0.905], ["O", 0.1905, 0.4686, 0.1742], ["O", 0.0443, 0.6757, 0.3226], ["Al", 0.6136, 0.2046, 0.7007], ["O", 0.4662, 0.018, 0.1362], ["Sr", 0.4135, 0.9957, 0.7012], ["Al", 0.7959, 0.29, 0.6783], ["O", 0.1227, 0.0797, 0.4415], ["O", 0.8187, 0.9932, 0.6858], ["O", 0.3994, 0.4212, 0.6213], ["O", 0.7634, 0.4112, 0.252], ["Sr", 0.617, 0.7091, 0.4625], ["O", 0.5968, 0.8855, 0.0113], ["Sr", 0.1549, 0.7604, 0.7716], ["O", 0.4116, 0.477, 0.8598], ["Al", 0.7241, 0.8435, 0.9566], ["O", 0.8304, 0.9376, 0.9344], ["Al", 0.4044, 0.9421, 0.3876], ["Al", 0.0477, 0.75, 0.4498], ["O", 0.4879, 0.2204, 0.766], ["O", 0.5604, 0.5182, 0.486], ["O", 0.733, 0.8019, 0.6264], ["O", 0.0882, 0.4077, 0.9656], ["Al", 0.0657, 0.4727, 0.0996], ["Al", 0.8705, 0.3236, 0.1899], ["O", 0.6614, 0.3265, 0.629], ["O", 0.9834, 0.064, 0.819], ["O", 0.8703, 0.2621, 0.5466], ["O", 0.7396, 0.2025, 0.7769], ["O", 0.9144, 0.1923, 0.233], ["Al", 0.8237, 0.8765, 0.4083], ["Sr", 0.1486, 0.2611, 0.1898], ["O", 0.2183, 0.6065, 0.927], ["O", 0.7083, 0.948, 0.4773], ["O", 0.7576, 0.7824, 0.327], ["O", 0.441, 0.6927, 0.8865], ["O", 0.5634, 0.4035, 0.1025], ["O", 0.8737, 0.6286, 0.6545], ["O", 0.0915, 0.6706, 0.567], ["Sr", 0.1485, 0.7019, 0.126], ["Sr", 0.9466, 0.0743, 0.5543], ["O", 0.5937, 0.1181, 0.9745], ["Al", 0.0086, 0.5753, 0.6398], ["Al", 0.6286, 0.0685, 0.4471], ["Al", 0.3619, 0.592, 0.9479], ["O", 0.9075, 0.3589, 0.733], ["O", 0.5098, 0.0343, 0.3835], ["O", 0.142, 0.8522, 0.4351], ["Sr", 0.6615, 0.342, 0.4105], ["O", 0.2065, 0.1277, 0.8341], ["O", 0.2122, 0.4186, 0.7702], ["Al", 0.8988, 0.9527, 0.7998], ["Sr", 0.0449, 0.2626, 0.8422], ["Al", 0.4116, 0.7174, 0.7456], ["Sr", 0.0978, 0.9725, 0.2607], ["O", 0.9477, 0.8226, 0.7564], ["O", 0.0134, 0.865, 0.1211], ["O", 0.3424, 0.2046, 0.2401], ["Sr", 0.7759, 0.1412, 0.9733], ["O", 0.8026, 0.0069, 0.1549], ["O", 0.0448, 0.5759, 0.7856], ["O", 0.231, 0.0822, 0.0875], ["O", 0.3286, 0.9463, 0.5157], ["O", 0.7034, 0.7386, 0.859], ["O", 0.1256, 0.9784, 0.6475], ["O", 0.174, 0.9313, 0.8903], ["Al", 0.3286, 0.4888, 0.7345], ["Al", 0.8741, 0.7671, 0.6414], ["Al", 0.3445, 0.2521, 0.3818], ["Sr", 0.3111, 0.2553, 0.7002], ["O", 0.7967, 0.7847, 0.0711], ["O", 0.9198, 0.8129, 0.5029], ["O", 0.5933, 0.9181, 0.7344], ["O", 0.3228, 0.621, 0.6915], ["O", 0.3142, 0.1844, 0.5112], ["O", 0.5426, 0.6964, 0.6742], ["O", 0.0917, 0.2439, 0.6108], ["Al", 0.1209, 0.0213, 0.7885], ["Al", 0.1709, 0.2024, 0.4889], ["O", 0.3296, 0.5473, 0.4113], ["O", 0.735, 0.5535, 0.0568], ["Al", 0.1875, 0.9652, 0.5116], ["Sr", 0.3912, 0.4668, 0.2129], ["Al", 0.9796, 0.3395, 0.5974], ["Sr", 0.1362, 0.5005, 0.3839], ["Sr", 0.8599, 0.6386, 0.212], ["Sr", 0.3143, 0.7308, 0.5019], ["O", 0.3, 0.977, 0.2882], ["O", 0.0028, 0.5971, 0.0667]]}, "run_times": ["r²SCAN and HSE06 on the channel's crystal in our DFT code (4 atoms): 11 s on 16 vCPUs (Intel Xeon).", "melt and quench of the insulator on the channel with PET-MAD, 10 runs (299 atoms): 1,103 to 1,937 s each on 16 vCPUs (AMD EPYC).", "r²SCAN relaxation of the stack in our DFT code, 10 runs (389 atoms): 391 to 664 s each on 16 vCPUs (AMD EPYC, Intel Xeon).", "melt, quench and vibrations of the glass with PET-MAD, on its energy's gradient, 6 runs (115 atoms): 4,241 to 4,320 s each on 4 vCPUs (AMD EPYC).", "r²SCAN relaxation of the glass in our DFT code, 6 runs (115 atoms): 135 to 462 s each on 16 vCPUs (AMD EPYC, Intel Xeon).", "levels of the glass in our DFT code, once with HSE06 and twice with dielectric-dependent PBE0, 6 runs (115 atoms): 207 to 743 s each on 16 vCPUs (AMD EPYC, Intel Xeon)."]}